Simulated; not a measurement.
{"subject": "A step of wet etching: the Si–O bond of Si(CF₃)(OH)₂–OSiH₃, attacked in water by HF with H₃O⁺, with 3 further water molecules", "context": "The cluster is a free molecule that stands for one site of a low-k film or a silane's monolayer, with no lattice to hold it. The etchant is met in acidified HF. Clusters and etchants are crossed systematically, so this needn't be a workable etch, and one step's rate isn't a film's etch rate.", "cluster_smiles": "O[Si:1](O)(C(F)(F)F)[O:2][SiH3]", "etchant_smiles": "[FH:3].[OH3+]", "numbered_atoms": "1 is the centre, 2 leaves it, and 3 or an atom like it attacks. Protons on N, O, S and halogens are free to move, so the names are of the starting forms.", "total_charge": 1, "method": {"search": "A learned potential (OrbMol-v2), with a correction for the solvent that we fitted to DFT, searched at random for the complexes, intermediates and saddles, with protons passing directly or by way of the other molecules. It kept only paths on which the named etchant breaks the named bond, though a water may bind the centre too, and which leave the cluster's other bonds whole. So an attack by another of the molecules, on another bond or on a capping group may be faster. Most of that search ran on a quicker network that we taught to copy the potential, which then refined the lowest. All structures are closed shells, so no path by way of radicals, or of the solid's own electrons and holes, was searched.", "structures_and_vibrations": "B3LYP-D4 in PySCF, in a C-PCM continuum of water with SMD's radii (but at least 2 Å for metals), then converged the lowest candidates, followed each saddle downhill to both its ends by relaxations in short steps, and gave the vibrations, by differences of its forces. Its basis is def2-SVP on H to F, and def2-TZVP on heavier atoms without the main groups' f functions, with diffuse functions on N, chalcogens and halogens. Every structure, vibration and energy here is from DFT or beyond. ", "energies": "Final energies are single points by PySCF, in the def2-TZVPD basis with density fitting, in SMD's continuum of water at 25 °C, with SMD18's radii for Br and I and at least 2 Å for each metal. Elements past Kr have def2's scalar-relativistic core potentials, and there is no other relativity, no spin–orbit coupling and no counterpoise correction. The second continuum is C-PCM, with 1.2 times the van der Waals radii (1.32 Å for H, and at least 2.4 Å for metals) and no surface tensions. The values in a vacuum are on the same structures. There most ions with two or more negative charges don't bind their last electrons, which only the basis holds in. CCSD(T) is a composite estimate of its basis limit in a vacuum, with ωB97M-V's solvation energy added: Hartree–Fock in quadruple zeta, MP2's correlation extrapolated from triple and quadruple zeta (both by PySCF), and Psi4's DLPNO-CCSD(T) less its local MP2 in triple zeta, with its normal cut-offs, but for a tight one on pairs and looser ones on triples. The bases are jun-cc-pV(n+d)Z for H, B to F and Al to Cl, cc-pwCVnZ for the d block, and aug-cc-pwCVnZ less its highest diffuse shell for the heavier p block, with core potentials from Cu on. The d block's outer cores and the heavier p block's d shells are correlated, and other cores are frozen. On 14 small reactions of ours, the local approximation was 0.014 eV (0.6% of their mean size) from canonical CCSD(T) on average, and at most 0.04 eV (3%), and bound every complex a little too weakly.", "charges_and_bond_orders": "Charges, Wiberg's bond orders (both in intrinsic atomic orbitals) and frontier levels are ωB97M-V's in SMD. Atoms are numbered by their lines in that point's own structure, and angles are in degrees.", "free_energies": "A free energy adds to each method's energy the zero-point and thermal terms of a rigid rotor and harmonic oscillator, with Grimme's free-rotor entropy for soft modes, at 1 mol/L. Each state is the lowest arrangement that was found for it, with no symmetry number or entropy of conformers, so values are for one bond. Changes of conformer and of hydrogen bonds, the moves of protons away from an intermediate's centre or within the reactants' and products' complexes, and a metal's uptake of water are all taken to be fast.", "barriers_and_rates": "The barrier is the largest rise in free energy along the path, from the separate reactants, their complex, or any intermediate that is reached before that rise's top. B3LYP-D4, with estimated thermal terms, judges which minima off the path are so reached. But where such a minimum seemed deep enough to raise the barrier, and its way in lay within about 30 kJ/mol of that top, ωB97M-V at 25 °C settles it for all methods. Every method's barrier is along the path that is lowest by ωB97M-V, which needn't be its own lowest. Rates are Eyring's, with no tunnelling or recrossing. The continuum is that of pure water at 25 °C at every temperature, which is a rough stand-in for a hot or concentrated bath, and its own entropy is counted in the energy. Bringing molecules together costs a gas's entropy here, so a barrier from the separate reactants probably grows too fast with temperature, by roughly 15 kJ/mol in 100 K, and these rates give no reliable activation energy."}, "known_errors": "These calculations missed their check against measurements, in every method. On 31 measured rates of molecules in water, ωB97M-V's barriers are 13 kJ/mol (17%) off on average, which is over a hundredfold in rate. It orders 49 of 53 clearly different pairs of molecules' rates rightly, but its differences are about as far off as the measured ones are large. Against 19 etch rates of Si, Ge and their compounds, each taken as one site's barrier, it's 27 kJ/mol (30%) off, and orders only 16 of 21 clear pairs rightly, so it doesn't predict selectivities. Its 22 activation energies are 30 kJ/mol (51%) too low on average. No molecule tested an oxidation, fluoride's attack on Si, or any bond of Si or Ge but Si–O, and nothing tested HfO₂, ZrO₂, a low-k film or any III–V compound but AlN. For Si–O bonds, ωB97M-V's barriers are 13 kJ/mol (19%) too high on average for four methylsiloxanes with H₃O⁺ and OH⁻, but 30 (30%) too low against six etch rates of silica. In our own tests, three new searches in place of the one, with an earlier and less thorough way of following them up, moved 102 barriers by 4 kJ/mol (6%) on average, 13 of them by over 10, and by at most 26. Converging and vibrating the structures again in a triple-zeta basis on every atom moved 21 smaller cases' barriers by 1.2 kJ/mol (1.4%) on average, and by at most 4. The forces leave out the grid's response. Adding it, on a finer grid, moved 34 structures' free energies by 0.3 kJ/mol on average (0.4% of a typical barrier), and by at most 3.", "separate_reactants": {"about": "The zero of every level is the cluster alone at 1 mol/L, and the etchant together with its waters at 1 mol/L, each in the continuum. That leaves out the coming together of HF and H₃O⁺ from a dilute bath, whose free energy is +21 kJ/mol by ωB97M-V at 1 mol/L, from three waters round each.", "cluster": {"centre": "Si2", "centre's_charge": 1.84, "centre's_neighbours": [{"atoms": "Si2–O4", "group": "O(Si), which leaves", "length_ang": 1.6, "bond_order": 0.76, "charge": -1.01, "hydrogen_bonds_accepted": 0}, {"atoms": "Si2–O1", "group": "OH", "length_ang": 1.621, "bond_order": 0.77, "charge": -0.91, "hydrogen_bonds_accepted": 0, "angle_from_the_leaving_atom": 110}, {"atoms": "Si2–O3", "group": "OH", "length_ang": 1.622, "bond_order": 0.77, "charge": -0.9, "hydrogen_bonds_accepted": 0, "angle_from_the_leaving_atom": 115}, {"atoms": "Si2–C6", "group": "C(F)(F)(F)", "length_ang": 1.93, "bond_order": 0.66, "charge": 0.55, "angle_from_the_leaving_atom": 106}], "highest_filled_eV": -11.307, "lowest_empty_eV": 0.701, "imaginary_modes_counted_as_real_per_cm": ["12i"]}, "etchant_with_its_waters": {"molecules": "HF + H₃O⁺ + 3 H₂O", "highest_filled_eV": -12.274, "imaginary_modes_counted_as_real_per_cm": ["30i"]}}, "mechanism": "associative: the centre takes a new group, and the bond breaks afterwards", "lowest_path_found": [{"point": "the reactants' complex", "molecules": "Si₂CH₅O₃F₃ + HF + H₃O⁺ + 3 H₂O", "free_energy_at_25_C_kJ_per_mol": {"ωB97M-V": 23.1, "PBE0-D3(BJ)": 20.4, "r²SCAN-D4": 21.1, "LC-ωPBE-D3(BJ)": 25.2, "ωB97M-V in C-PCM": 29.3}, "energy_without_thermal_terms_by_ωB97M-V_kJ_per_mol": -42.9, "centre": "Si2", "centre's_charge": 1.82, "centre's_neighbours": [{"atoms": "Si2–O8", "group": "O(Si), which leaves", "length_ang": 1.601, "bond_order": 0.77, "charge": -1.01, "hydrogen_bonds_accepted": 0}, {"atoms": "Si2–O1", "group": "OH", "length_ang": 1.632, "bond_order": 0.73, "charge": -0.88, "hydrogen_bonds_accepted": 1, "angle_from_the_leaving_atom": 114}, {"atoms": "Si2–O3", "group": "OH", "length_ang": 1.612, "bond_order": 0.81, "charge": -0.91, "hydrogen_bonds_accepted": 0, "angle_from_the_leaving_atom": 111}, {"atoms": "Si2–C4", "group": "C(F)(F)(F)", "length_ang": 1.931, "bond_order": 0.66, "charge": 0.55, "angle_from_the_leaving_atom": 106}]}, {"point": "saddle 1", "what": "Between the two ends of its descents, Si2–F10 forms and H28 moves from F10 to O12.", "unstable_mode_per_cm": "211i", "that_mode_mostly_changes": ["F10–H28", "Si2–F10", "O12–H28"], "free_energy_at_25_C_kJ_per_mol": {"ωB97M-V": 37.5, "PBE0-D3(BJ)": 44.0, "r²SCAN-D4": 37.6, "LC-ωPBE-D3(BJ)": 44.2, "ωB97M-V in C-PCM": 48.2}, "energy_without_thermal_terms_by_ωB97M-V_kJ_per_mol": -34.2, "centre": "Si2", "centre's_charge": 1.77, "centre's_neighbours": [{"atoms": "Si2–O8", "group": "O(Si), which leaves", "length_ang": 1.612, "bond_order": 0.76, "charge": -1.0, "hydrogen_bonds_accepted": 0}, {"atoms": "Si2–O1", "group": "OH", "length_ang": 1.643, "bond_order": 0.74, "charge": -0.87, "hydrogen_bonds_accepted": 1, "angle_from_the_leaving_atom": 119}, {"atoms": "Si2–O3", "group": "OH", "length_ang": 1.653, "bond_order": 0.71, "charge": -0.86, "hydrogen_bonds_accepted": 1, "angle_from_the_leaving_atom": 118}, {"atoms": "Si2–C4", "group": "C(F)(F)(F)", "length_ang": 1.94, "bond_order": 0.67, "charge": 0.57, "angle_from_the_leaving_atom": 100}, {"atoms": "Si2–F10", "group": "F", "length_ang": 2.275, "bond_order": 0.17, "charge": -0.58, "hydrogen_bonds_accepted": 1, "angle_from_the_leaving_atom": 82}], "other_changing_bonds": [{"atoms": "F10–H28", "length_ang": 1.175, "bond_order": 0.38}, {"atoms": "O12–H28", "length_ang": 1.174, "bond_order": 0.45}]}, {"point": "intermediate 1", "what": "an adduct", "molecules": "Si₂CH₅O₃F₄⁻ + 2 H₃O⁺ + 2 H₂O", "free_energy_at_25_C_kJ_per_mol": {"ωB97M-V": 19.5, "PBE0-D3(BJ)": 27.3, "r²SCAN-D4": 18.8, "LC-ωPBE-D3(BJ)": 27.8, "ωB97M-V in C-PCM": 37.4}, "energy_without_thermal_terms_by_ωB97M-V_kJ_per_mol": -64.2, "centre": "Si2", "centre's_charge": 1.79, "centre's_neighbours": [{"atoms": "Si2–O8", "group": "O(Si), which leaves", "length_ang": 1.652, "bond_order": 0.69, "charge": -1.02, "hydrogen_bonds_accepted": 0}, {"atoms": "Si2–O1", "group": "OH", "length_ang": 1.694, "bond_order": 0.65, "charge": -0.85, "hydrogen_bonds_accepted": 1, "angle_from_the_leaving_atom": 120}, {"atoms": "Si2–O3", "group": "OH", "length_ang": 1.702, "bond_order": 0.64, "charge": -0.84, "hydrogen_bonds_accepted": 1, "angle_from_the_leaving_atom": 121}, {"atoms": "Si2–C4", "group": "C(F)(F)(F)", "length_ang": 1.993, "bond_order": 0.61, "charge": 0.54, "angle_from_the_leaving_atom": 90}, {"atoms": "Si2–F10", "group": "F", "length_ang": 1.731, "bond_order": 0.47, "charge": -0.61, "hydrogen_bonds_accepted": 1, "angle_from_the_leaving_atom": 92}]}, {"point": "saddle 2", "what": "Between the two ends of its descents, H21 moves from O14 to O8.", "unstable_mode_per_cm": "496i", "that_mode_mostly_changes": ["O14–H21", "O8–H21"], "free_energy_at_25_C_kJ_per_mol": {"ωB97M-V": 22.7, "PBE0-D3(BJ)": 27.8, "r²SCAN-D4": 22.9, "LC-ωPBE-D3(BJ)": 25.8, "ωB97M-V in C-PCM": 31.2}, "energy_without_thermal_terms_by_ωB97M-V_kJ_per_mol": -49.6, "note": "By ωB97M-V, with the thermal terms, it lies under a neighbouring minimum, and so is no barrier from that side.", "centre": "Si2", "centre's_charge": 1.79, "centre's_neighbours": [{"atoms": "Si2–O8", "group": "OH(Si), which leaves", "length_ang": 1.814, "bond_order": 0.45, "charge": -0.91, "hydrogen_bonds_accepted": 0}, {"atoms": "Si2–O1", "group": "OH", "length_ang": 1.655, "bond_order": 0.73, "charge": -0.89, "hydrogen_bonds_accepted": 0, "angle_from_the_leaving_atom": 88}, {"atoms": "Si2–O3", "group": "OH", "length_ang": 1.678, "bond_order": 0.68, "charge": -0.84, "hydrogen_bonds_accepted": 1, "angle_from_the_leaving_atom": 87}, {"atoms": "Si2–C4", "group": "C(F)(F)(F)", "length_ang": 1.959, "bond_order": 0.65, "charge": 0.56, "angle_from_the_leaving_atom": 91}, {"atoms": "Si2–F10", "group": "F", "length_ang": 1.699, "bond_order": 0.51, "charge": -0.64, "hydrogen_bonds_accepted": 0, "angle_from_the_leaving_atom": 178}], "other_changing_bonds": [{"atoms": "O8–H21", "length_ang": 1.201, "bond_order": 0.42}, {"atoms": "O14–H21", "length_ang": 1.215, "bond_order": 0.41}]}, {"point": "intermediate 2", "what": "an adduct", "molecules": "Si₂CH₆O₃F₄ + H₃O⁺ + 3 H₂O", "free_energy_at_25_C_kJ_per_mol": {"ωB97M-V": 27.7, "PBE0-D3(BJ)": 34.7, "r²SCAN-D4": 29.6, "LC-ωPBE-D3(BJ)": 33.1, "ωB97M-V in C-PCM": 32.7}, "energy_without_thermal_terms_by_ωB97M-V_kJ_per_mol": -55.8, "centre": "Si2", "centre's_charge": 1.78, "centre's_neighbours": [{"atoms": "Si2–O8", "group": "OH(Si), which leaves", "length_ang": 1.855, "bond_order": 0.41, "charge": -0.86, "hydrogen_bonds_accepted": 0}, {"atoms": "Si2–O1", "group": "OH", "length_ang": 1.662, "bond_order": 0.72, "charge": -0.87, "hydrogen_bonds_accepted": 1, "angle_from_the_leaving_atom": 86}, {"atoms": "Si2–O3", "group": "OH", "length_ang": 1.669, "bond_order": 0.7, "charge": -0.85, "hydrogen_bonds_accepted": 1, "angle_from_the_leaving_atom": 87}, {"atoms": "Si2–C4", "group": "C(F)(F)(F)", "length_ang": 1.956, "bond_order": 0.67, "charge": 0.56, "angle_from_the_leaving_atom": 90}, {"atoms": "Si2–F10", "group": "F", "length_ang": 1.683, "bond_order": 0.52, "charge": -0.63, "hydrogen_bonds_accepted": 0, "angle_from_the_leaving_atom": 179}]}, {"point": "saddle 3", "what": "Between the two ends of its descents, Si2–O8 breaks.", "unstable_mode_per_cm": "129i", "that_mode_mostly_changes": ["Si2–O8"], "free_energy_at_25_C_kJ_per_mol": {"ωB97M-V": 28.3, "PBE0-D3(BJ)": 38.7, "r²SCAN-D4": 34.3, "LC-ωPBE-D3(BJ)": 38.5, "ωB97M-V in C-PCM": 36.6}, "energy_without_thermal_terms_by_ωB97M-V_kJ_per_mol": -47.8, "centre": "Si2", "centre's_charge": 1.8, "centre's_neighbours": [{"atoms": "Si2–O8", "group": "OH(Si), which leaves", "length_ang": 2.288, "bond_order": 0.2, "charge": -0.86, "hydrogen_bonds_accepted": 0}, {"atoms": "Si2–O1", "group": "OH", "length_ang": 1.637, "bond_order": 0.74, "charge": -0.88, "hydrogen_bonds_accepted": 1, "angle_from_the_leaving_atom": 84}, {"atoms": "Si2–O3", "group": "OH", "length_ang": 1.611, "bond_order": 0.81, "charge": -0.91, "hydrogen_bonds_accepted": 0, "angle_from_the_leaving_atom": 86}, {"atoms": "Si2–C4", "group": "C(F)(F)(F)", "length_ang": 1.943, "bond_order": 0.67, "charge": 0.57, "angle_from_the_leaving_atom": 176}, {"atoms": "Si2–F10", "group": "F", "length_ang": 1.616, "bond_order": 0.6, "charge": -0.57, "hydrogen_bonds_accepted": 0, "angle_from_the_leaving_atom": 79}]}, {"point": "the products' complex", "molecules": "SiCH₂O₂F₄ + SiH₄O + H₃O⁺ + 3 H₂O", "free_energy_at_25_C_kJ_per_mol": {"ωB97M-V": 17.0, "PBE0-D3(BJ)": 17.1, "r²SCAN-D4": 16.6, "LC-ωPBE-D3(BJ)": 24.3, "ωB97M-V in C-PCM": 22.0}, "energy_without_thermal_terms_by_ωB97M-V_kJ_per_mol": -54.5, "centre": "Si2", "centre's_charge": 1.87, "centre's_neighbours": [{"atoms": "Si2–O8", "group": "OH(Si), which leaves", "length_ang": 3.923, "bond_order": 0, "charge": -0.89, "hydrogen_bonds_accepted": 1}, {"atoms": "Si2–O1", "group": "OH", "length_ang": 1.611, "bond_order": 0.79, "charge": -0.89, "hydrogen_bonds_accepted": 1}, {"atoms": "Si2–O3", "group": "OH", "length_ang": 1.601, "bond_order": 0.83, "charge": -0.92, "hydrogen_bonds_accepted": 0}, {"atoms": "Si2–C4", "group": "C(F)(F)(F)", "length_ang": 1.926, "bond_order": 0.68, "charge": 0.56}, {"atoms": "Si2–F10", "group": "F", "length_ang": 1.6, "bond_order": 0.63, "charge": -0.57, "hydrogen_bonds_accepted": 0}]}], "barrier": {"at_25_C_kJ_per_mol": {"ωB97M-V": 37.5, "PBE0-D3(BJ)": 44.0, "r²SCAN-D4": 37.6, "LC-ωPBE-D3(BJ)": 44.2, "ωB97M-V in C-PCM": 48.2}, "range_over_the_methods_kJ_per_mol": 10.7, "that_range_as_percent_of_ωB97M-V's_barrier": 29, "by_ωB97M-V_it_runs": "from the separate reactants to saddle 1", "its_parts_by_ωB97M-V_kJ_per_mol": {"energy_in_a_vacuum": 5.2, "the_continuum": -39.3, "zero_point_energy": 13.5, "thermal_enthalpy": -2.0, "minus_T_times_entropy": 60.3}, "the_same_rise_by_the_structures'_B3LYP-D4_kJ_per_mol": 45.1}, "rates": [{"celsius": 25, "barrier_by_ωB97M-V_kJ_per_mol": 37.5, "log10_of_the_rate_per_second_with_1_mol_per_L_of_etchant_with_its_parts_together": {"ωB97M-V": 6.2, "PBE0-D3(BJ)": 5.1, "r²SCAN-D4": 6.2, "LC-ωPBE-D3(BJ)": 5.1, "ωB97M-V in C-PCM": 4.3}}, {"celsius": 80, "barrier_by_ωB97M-V_kJ_per_mol": 48.9, "log10_of_the_rate_per_second_with_1_mol_per_L_of_etchant_with_its_parts_together": {"ωB97M-V": 5.6, "PBE0-D3(BJ)": 4.7, "r²SCAN-D4": 5.6, "LC-ωPBE-D3(BJ)": 4.7, "ωB97M-V in C-PCM": 4.1}}], "net_reaction": {"about": "That bond's reaction with the neutral reagent, between separate molecules in the continuum with no explicit water, each at 1 mol/L but for water, which is pure. Against eight measured equilibria, ωB97M-V's net reactions are 28 kJ/mol (109%) too favourable for the four in which HF replaces a borate's OH, and 6 (47%) off on average for the rest. Against the NBS tables (Wagman et al., J. Phys. Chem. Ref. Data 11, Suppl. 2, 1982), ωB97M-V in SMD hydrates a lone HF 14 kJ/mol (43%) too weakly, and a water 4 kJ/mol (16%) too strongly, which by itself makes the side with HF too high.", "smiles": "F + O[Si](O)(O[SiH3])C(F)(F)F >> O[SiH3] + O[Si](O)(F)C(F)(F)F", "free_energy_at_25_C_kJ_per_mol": {"ωB97M-V": -20.2, "PBE0-D3(BJ)": -18.9, "r²SCAN-D4": -23.5, "LC-ωPBE-D3(BJ)": -17.0, "CCSD(T)": -18.1, "ωB97M-V in C-PCM": -17.0}, "energy_without_thermal_terms_by_ωB97M-V_kJ_per_mol": -14.7}, "other_saddles_or_held_points": {"about": "These are the structures' own B3LYP-D4 energies, with no thermal terms, above the reactants' complex. None is on the paths above.", "list": [{"between": ["intermediate 2", "an adduct"], "is_a_saddle": true, "energy_kJ_per_mol": 35.2, "changing_bonds_ang": ["O–H 1.13", "O–H 1.29"]}, {"between": ["the products' complex", "an adduct"], "is_a_saddle": true, "energy_kJ_per_mol": 53.0, "changing_bonds_ang": ["O–H 1.20", "Si–O 1.96", "O–H 1.21"]}]}, "starts_in_the_search": 10022, "series": ["Si(OH)₂R–OSiH₃, in which what changes is the group R on the centre", "Si(CF₃)(OH)₂–OSiH₃ with each etchant"], "structures_ang": {"the separate cluster": ["O -0.672 -0.363 -1.924", "Si -0.582 0.366 -0.479", "O -1.922 1.242 -0.221", "O -0.262 -0.714 0.657", "Si 0.284 -2.109 1.356", "C 0.923 1.573 -0.490", "F 0.806 2.540 -1.439", "F 1.084 2.221 0.695", "F 2.100 0.939 -0.737", "H -1.003 0.104 -2.707", "H -2.069 1.717 0.612", "H -0.634 -2.454 2.463", "H 0.298 -3.188 0.341", "H 1.651 -1.873 1.873"], "the reactants' complex": ["O -0.498 -0.609 0.584", "Si -1.193 0.812 0.184", "O -1.133 1.833 1.430", "C -0.155 1.543 -1.272", "F -0.618 2.744 -1.706", "F -0.136 0.728 -2.362", "F 1.146 1.740 -0.924", "O -2.691 0.681 -0.366", "Si -4.016 -0.111 -0.964", "F 3.465 -0.875 0.419", "O 1.228 1.912 2.825", "O 2.509 -1.419 -1.671", "O 1.624 -0.556 2.115", "O 0.032 -2.436 -1.243", "H -0.367 -1.333 -0.099", "H -0.306 1.925 1.966", "H -5.196 0.305 -0.175", "H -4.185 0.268 -2.385", "H -3.802 -1.572 -0.844", "H 2.401 -0.620 -2.214", "H 1.861 2.570 2.490", "H 1.159 2.079 3.780", "H 2.403 -0.658 1.471", "H 3.018 -1.114 -0.547", "H 1.597 -1.798 -1.551", "H 1.595 0.404 2.448", "H 0.785 -0.664 1.558", "H -0.557 -2.424 -2.016", "H 0.031 -3.356 -0.931"], "saddle 1": ["O -0.629 0.378 1.531", "Si 0.357 -0.855 1.077", "O 1.209 -0.681 -0.329", "C 1.822 -0.438 2.279", "F 2.365 0.796 2.070", "F 1.455 -0.461 3.591", "F 2.858 -1.318 2.169", "O 0.005 -2.352 1.559", "Si -0.975 -3.665 1.315", "F -1.321 -1.257 -0.405", "O 1.505 1.833 -1.222", "O -2.147 0.458 -1.782", "O -0.197 1.646 -3.194", "O 0.188 2.930 0.629", "H -1.548 0.364 1.219", "H 0.805 -1.068 -1.124", "H -0.560 -4.681 2.308", "H -0.786 -4.200 -0.052", "H -2.391 -3.300 1.539", "H -0.476 2.491 -3.586", "H 1.537 0.887 -0.896", "H -0.130 2.131 1.105", "H 0.122 1.107 -3.938", "H -2.544 1.150 -1.225", "H -1.423 0.898 -2.314", "H 0.892 1.815 -2.029", "H 0.722 3.424 1.271", "H -1.720 -0.394 -1.096", "H 1.002 2.361 -0.469"], "intermediate 1": ["O -0.060 0.908 -1.293", "Si -1.168 0.040 -0.351", "O -0.569 -0.991 0.862", "C -1.162 -1.513 -1.600", "F 0.072 -2.086 -1.798", "F -1.966 -2.545 -1.205", "F -1.595 -1.190 -2.862", "O -2.792 0.220 -0.595", "Si -4.003 1.208 -0.064", "F -1.137 1.344 0.787", "O 2.208 1.500 -0.183", "O 3.392 -0.877 -0.011", "O 1.526 -2.385 0.945", "O 1.173 2.107 2.049", "H 0.123 0.593 -2.191", "H -0.551 -0.595 1.749", "H -3.722 2.622 -0.412", "H -4.180 1.086 1.403", "H -5.246 0.774 -0.745", "H 2.286 -1.827 0.546", "H 1.343 1.300 -0.684", "H 2.700 0.627 -0.103", "H 0.248 1.947 1.763", "H 3.695 -1.165 -0.890", "H 4.186 -0.882 0.551", "H 0.637 -1.844 0.856", "H 1.448 -3.209 0.431", "H 1.219 3.049 2.281", "H 1.893 1.783 0.766"], "saddle 2": ["O 0.269 -1.809 -1.899", "Si 1.172 -0.517 -1.395", "O 1.745 -0.277 0.164", "C 1.500 0.923 -2.681", "F 0.521 1.853 -2.826", "F 1.713 0.429 -3.936", "F 2.625 1.630 -2.364", "O -0.376 0.259 -0.856", "Si -1.945 -0.190 -1.271", "F 2.646 -1.207 -1.885", "O -0.870 1.604 2.847", "O 0.419 -0.628 2.343", "O -1.185 -2.596 2.038", "O -0.262 2.347 0.352", "H 0.747 -2.523 -2.345", "H 2.669 -0.538 0.303", "H -2.090 -0.278 -2.738", "H -2.791 0.903 -0.741", "H -2.317 -1.464 -0.621", "H -0.726 -3.446 2.136", "H -0.287 1.291 -0.248", "H -0.519 2.115 3.596", "H -1.827 1.530 3.003", "H -0.108 0.201 2.569", "H 0.926 -0.463 1.473", "H -0.231 -1.414 2.200", "H -1.582 -2.624 1.151", "H -0.471 2.166 1.311", "H 0.635 2.721 0.323"], "intermediate 2": ["O 0.295 -2.142 -0.862", "Si 0.995 -0.704 -1.313", "O 1.823 0.255 -0.226", "C 0.660 0.058 -3.083", "F 1.717 0.818 -3.489", "F -0.430 0.854 -3.217", "F 0.517 -0.919 -4.023", "O -0.555 0.086 -0.671", "Si -2.125 -0.570 -0.657", "F 2.385 -1.420 -1.935", "O -0.718 1.982 2.661", "O 1.050 0.104 2.280", "O 0.143 -2.262 2.017", "O -0.518 2.474 -0.033", "H 0.755 -2.948 -1.148", "H 2.790 0.201 -0.283", "H -2.351 -1.274 -1.934", "H -3.012 0.605 -0.526", "H -2.281 -1.472 0.499", "H -0.776 -2.382 2.307", "H -0.495 1.130 -0.416", "H -1.614 1.689 2.899", "H -0.470 2.638 3.333", "H 0.334 0.795 2.475", "H 1.377 0.265 1.339", "H 0.626 -0.843 2.258", "H 0.120 -2.366 1.041", "H -0.573 2.455 0.953", "H 0.331 2.895 -0.246"], "saddle 3": ["O -0.995 0.009 1.675", "Si 0.604 0.343 1.567", "O 1.224 1.240 0.381", "C 0.631 1.710 2.948", "F 1.874 2.228 3.162", "F 0.205 1.259 4.163", "F -0.167 2.777 2.653", "O 0.623 -1.379 0.060", "Si 1.877 -2.480 -0.103", "F 1.608 -0.692 2.296", "O -1.615 -1.799 -1.390", "O -2.419 1.845 0.029", "O 1.049 0.880 -2.292", "O -1.557 0.719 -2.077", "H -1.359 -0.808 1.301", "H 1.214 0.985 -0.573", "H 3.145 -1.724 -0.065", "H 1.709 -3.161 -1.408", "H 1.840 -3.474 0.993", "H -1.669 -0.263 -1.864", "H -1.877 1.238 -1.235", "H -2.376 -2.098 -0.864", "H -1.527 -2.440 -2.116", "H -2.094 2.747 0.183", "H -2.032 1.301 0.747", "H 1.416 0.085 -2.713", "H 1.420 1.632 -2.782", "H -0.560 0.854 -2.191", "H -0.191 -1.536 -0.488"], "the products' complex": ["O -1.161 0.960 -0.373", "Si -2.177 -0.267 -0.131", "O -2.428 -0.743 1.376", "C -1.505 -1.709 -1.216", "F -2.331 -2.785 -1.223", "F -1.324 -1.355 -2.515", "F -0.303 -2.149 -0.764", "O 1.136 0.910 -1.871", "Si 1.216 0.697 -3.518", "F -3.611 0.062 -0.762", "O -0.389 -1.575 2.881", "O 1.345 0.282 2.201", "O -0.150 2.382 1.608", "O 2.480 -0.411 0.074", "H 0.257 0.937 -1.424", "H -1.690 -1.058 1.968", "H 2.423 1.419 -3.982", "H 0.001 1.251 -4.161", "H 1.348 -0.740 -3.858", "H 2.061 0.074 -0.684", "H 0.706 -0.450 2.475", "H -0.565 -1.602 3.837", "H -0.110 -2.476 2.642", "H 0.800 1.106 2.015", "H 1.825 -0.005 1.308", "H 0.337 3.180 1.345", "H -0.763 2.664 2.308", "H -0.844 1.553 0.370", "H 3.415 -0.153 0.072"]}, "run_times": ["search by a learned potential (OrbMol-v2) plus a model of solvation (29 atoms): 975 s on 32 vCPUs (AMD EPYC).", "convergence of saddles, with the descents to their ends, by B3LYP-D4 in C-PCM water, in PySCF, 5 runs (29 atoms): 573 to 816 s each on 16 vCPUs (AMD EPYC, Intel Xeon).", "relaxation of the lowest candidates by B3LYP-D4 in C-PCM water, in PySCF, 4 runs (29 atoms): 562 to 993 s each on 16 vCPUs (AMD EPYC, Intel Xeon).", "vibrations by B3LYP-D4 in C-PCM water, in PySCF, 7 runs (29 atoms): 501 to 1,168 s each on 32 vCPUs (AMD EPYC, Intel Xeon).", "def2-TZVPD single points in PySCF, in four functionals in SMD water, and in ωB97M-V also in C-PCM and a vacuum, 9 runs (29 atoms): 578 to 874 s each on 8 vCPUs (AMD EPYC, Intel Xeon).", "search by a learned potential (OrbMol-v2) plus a model of solvation, 2 runs (14 to 15 atoms): 124 to 392 s each on 16 vCPUs (AMD EPYC).", "relaxation of the lowest candidates by B3LYP-D4 in C-PCM water, in PySCF, 5 runs (2 to 15 atoms): 12 to 361 s each on 4 vCPUs (AMD EPYC, Intel Xeon).", "vibrations by B3LYP-D4 in C-PCM water, in PySCF (14 atoms): 152 s on 16 vCPUs (AMD EPYC).", "vibrations by B3LYP-D4 in C-PCM water, in PySCF, 4 runs (2 to 15 atoms): 7 to 311 s each on 4 vCPUs (AMD EPYC).", "search by a learned potential (OrbMol-v2) plus a model of solvation, 3 runs (2 to 10 atoms): 11 to 69 s each on 4 vCPUs (AMD EPYC, Intel Xeon).", "def2-TZVPD single points in PySCF, in four functionals in SMD water, and in ωB97M-V also in C-PCM and a vacuum, 5 runs (2 to 15 atoms): 11 to 247 s each on 4 vCPUs (AMD EPYC)."]}